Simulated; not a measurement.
{"formula": "MgZnSe2", "space_group": "R3m", "property": "point defect", "of": {"defect": "interstitial Se"}, "method": {"name": "r²SCAN+rVV10 supercell at one k-point, searched from several starting structures in PBEsol, corrected for its size, and set against HSE06's band edges", "program": "VASP 6.6.1, with our DFT code for the band edges and the permittivity, and pydefect 0.10.1 for the correction"}, "notes": ["Charges from +2 to −2 were calculated, in a supercell of 48 atoms whose images lie 10.8 Å apart. There, at one mean-value k-point, away from Γ, VASP relaxed 18 defect structures with PBEsol, and then, with r²SCAN+rVV10, the best at each charge that the defect held. A relaxation stops, often at its first step in the second functional, once it is predicted to gain under 4 meV more in the first or 8 meV in the second, and that gain is counted. One that runs out of steps may have up to 50 meV left. The size correction (after Kumagai and Oba) uses a static permittivity of 7.7 to 8.2 by axis.", "The remaining notes are on the crystal's structure and ground state.", "The gap in r²SCAN+rVV10 is typically 20 to 30% too narrow, by our tests."], "caution": "Some of these results are doubtful; see the notes after them.", "values": {"host_band_gap_eV": 2.77, "stable_charges": [2, 1, 0], "transition_levels": [{"charges": "+2/+1", "above_valence_band_eV": 0.08, "below_conduction_band_eV": 2.68}, {"charges": "+1/0", "above_valence_band_eV": 0.53, "below_conduction_band_eV": 2.24}], "formation_energy_with_fermi_level_at_valence_band_top_eV": {"+2": 1.07, "+1": 1.15, "0": 1.68, "-1": 4.56, "-2": 7.31}, "formation_energy_with_fermi_level_in_mid_gap_eV": 1.68, "growth_for_these_energies": {"favours_the_defect": "most", "chemical_potentials_from_elements_at_0_K_eV": {"Se": -0.07}, "in_equilibrium_with": ["the phases into which the crystal would decompose, in its place", "solid MgSe from the Materials Project", "solid MgSe₂ from the Materials Project"]}, "opposite_growth": {"chemical_potentials_from_elements_at_0_K_eV": {"Se": -1.66}, "in_equilibrium_with": ["the phases into which the crystal would decompose, in its place", "elemental Zn", "solid ZnSe from the Materials Project"], "adds_to_formation_energy_eV": 1.59}, "unpaired_electrons": {"+2": 0, "+1": 1, "0": 0}, "capture_of_a_carrier": {"charge_before": 1, "captures": "electron", "zero_phonon_line_eV": 2.24, "relaxation_energy_eV": 0.34, "mean_phonon_energy_meV": 22, "huang_rhys_factor": 15.3, "classical_barrier_to_nonradiative_capture_eV": 2.62, "emission_peak_if_radiative_eV": 1.9, "emission_width_at_300_K_eV": 0.32}}, "structure": {"cell": {"a": 4.084, "c": 20.106}, "sites": [["Mg", "3a", 0, 0, 0], ["Zn", "3a", 0, 0, 0.5001], ["Se", "3a", 0, 0, 0.1279], ["Se", "3a", 0, 0, 0.6216]], "relaxed_in": "r²SCAN+rVV10", "starting_structure": "a calculated one from the Alexandria database"}, "ground_state": {"method": "r²SCAN+rVV10", "program": "our DFT code", "energy_above_hull_meV_per_atom": 32, "magnetic_order": "none"}, "notes_on_the_results": {"notes": ["Aligned by the mean electrostatic potential, HSE06's valence-band top lies 0.33 eV below r²SCAN+rVV10's, and its conduction-band bottom 0.21 eV above r²SCAN+rVV10's, whose gap is 2.22 eV with the supercell's settings. Unless it is said below, a deep level stays put while those edges move, so its depth changes by that edge's shift.", "No negative state was found to be stable in the gap (though the crossing (0/−2) lies only 0.05 eV inside the conduction band).", "At a charge of 0, it has 1 Zn at 2.35 Å, 1 Se at 2.38 Å and 1 Mg at 2.69 Å, and one Se atom has moved 1.0 Å away from it. At a charge of +1, with one unpaired electron and 61% of the atoms' spin on two Se, it has 1 Se at 2.31 Å, 1 Zn at 2.40 Å and 1 Mg at 2.74 Å, and one Se atom has moved 1.0 Å away from it. At a charge of +2, it has 1 Zn at 2.42 Å and 2 Se at 2.43 Å, and one Zn atom has moved 1.4 Å away from it.", "At a charge of −2 it or the atoms near it can rearrange, but the best such structure that was found misses being stable by 0.10 eV where it comes nearest: it has 1 Zn at 2.31 Å and 3 Mg at 2.46 to 2.51 Å, and one Se atom has moved 0.8 Å away from it.", "These energies put the crystal 32 meV per atom above its competing phases of other formulas, so it is taken as level with them, which narrows the chemical potentials' range or fixes them. From its element at 0 K, whatever else that would form, it costs 0.07 eV less.", "At a charge of +1 the defect can capture an electron from the conduction-band bottom, which frees 2.24 eV. The atoms then move, by 3.7 amu^½ Å in mass-weighted distance, and give 0.34 eV to phonons, so the emission peaks at 1.90 eV. Of that relaxation, 0.11 eV is the correction for the cell's size, mostly for the ions' polarisation beyond it. The motion and its forces are only those within the cell. By the forces that set off that motion, the phonons' mean energy is 22 meV, and so the Huang–Rhys factor is 15. That makes the band 0.21 eV wide at half its height in the cold, and 0.32 eV at 300 K. The two states' parabolas cross 2.6 eV up, which is the classical barrier to capture without light. Any error in HSE06's gap passes into these energies. Stiff modes rule the phonons' mean energy, so the Huang–Rhys factor is a lower bound. In our tests in GaN, this method's emission peaks were 0.15 to 0.9 eV too low.", "That near the valence-band top, and at so high a charge, (+2/+1) may not lie in the gap at all, given the error of the correction for the cell's size.", "The level (+2/+1) lies inside r²SCAN's own valence band, and would leave the gap if it moved with that edge to HSE06's. Each charge's spin was chosen at a k-point that splits degenerate levels, and in PBEsol unless another came close there, so a higher one may be the true one. Only its likeliest places were calculated, so a lower one may have been missed. Only the nearest neighbours are listed, so longer bonds may be left out. HSE06 often makes so wide a gap too narrow, by a few tenths of an eV or, in the widest, by over 2 eV, so levels may lie further from one edge or both than is given, and one just inside the true gap may be missed. The edges' error also passes into the formation energies of charged states, and of those with a shallow or localised carrier.", "The remaining notes are on the crystal's structure and ground state.", "Another structure of this formula, one from Alexandria in space group Pna2_1, lies 8 meV per atom below the crystal."], "on_the_method": {"known_error": "This sort of defect wasn't checked systematically, but donors' levels deeper than 0.1 eV were 0.4 eV from measured ones on average, and anion vacancies' 0.6 eV; formation energies were 0.5 eV off for Schottky and Frenkel pairs, nearly all in halides, and a like calculation of neutral oxygen vacancies was 0.8 eV off."}}, "run_times": {"this_property": ["Our DFT code, r²SCAN single point, 2 runs (4 atoms): 5 s (108 k-points) and 8 s (500 k-points) on 4 vCPUs (AMD EPYC).", "Our DFT code, r²SCAN single point with band energies, 2 runs (4 atoms, 108 k-points): 4 s (bands at 3 k-points) and 6 s (bands at 68 k-points) on 4 vCPUs (AMD EPYC).", "Our DFT code, HSE06 single point (4 atoms, 108 k-points): 12 s on 16 vCPUs (AMD EPYC).", "Our DFT code, r²SCAN single point with band energies (4 atoms, 196 k-points, bands at 4 k-points): 4 s on 4 vCPUs (AMD EPYC).", "Our DFT code, r²SCAN DFPT Γ-point phonons, permittivity and Born charges with their ground state (4 atoms, 196 k-points, further k-points of its own for the field's response): 30 s on 4 vCPUs (AMD EPYC).", "pydefect, finite-size charge corrections, 19 runs: 2 to 3 s each on 4 vCPUs, summing to 43 s.", "Its runs, timed or not, include those on the perfect crystal, and any on an element, but not those behind its hull of competing phases."]}}